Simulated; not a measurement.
{"title": "On GaF₃(01-12) at its fivefold site, one Ga atom takes 2 C₂H₅ in exchange for the surface's halide", "sort": "ligand exchange", "process": "A model of a step in thermal atomic layer etching. Materials and reagents are varied systematically, so this pair needn't be a known or workable etch.", "surface": "GaF₃(01-12) at its fivefold site. The reacting atom is one of the top Ga atoms, chosen for its low coordination. It starts with 5 F as neighbours, of which no F is terminal.", "notation": "Each energy is that of its equation's right side less the left, so it's negative where energy is released. What isn't in square brackets is a gas.", "series": [{"series": "On fluorides and fluorinated surfaces, a metal atom takes 2 C₂H₅ in exchange for the surface's halide", "what_changes": "the surface", "here": "GaF₃(01-12) at its fivefold site"}, {"series": "On surfaces of GaF₃, a metal atom takes 2 C₂H₅ in exchange for the surface's halide", "what_changes": "the face or the site", "here": "GaF₃(01-12) at its fivefold site"}, {"series": "On the fivefold site of the (01-12) face of a trifluoride of corner-sharing octahedra, a metal atom takes 2 C₂H₅ in exchange for the surface's halide", "what_changes": "the compound", "here": "GaF₃"}, {"series": "On GaF₃(01-12) at its fivefold site, one Ga atom takes 2 of an anionic ligand in exchange for the surface's halide", "what_changes": "the ligand", "here": "C₂H₅"}, {"series": "On GaF₃(01-12) at its fivefold site, one Ga atom takes one C₂H₅ after another", "what_changes": "their number", "here": 2}], "method": {"slab": "The slab was cut from the crystal, at r²SCAN+rVV10's lattice, as a stoichiometric and nonpolar one whose ending the learned potential PET-MAD chose. Both its sides were relaxed in r²SCAN+rVV10 before its lowest atoms were held. For this record DFT relaxed all but the 56 held atoms of the slab's 192 (Ga₄₈F₁₄₄), in a periodic cell of 14.21 by 14.21 Å at 86° (2.01 nm²) that is 30 Å high.", "dft": "Plane-wave PAW DFT in our DFT code, with a cutoff of 570 eV (around which the plane waves fade out), the Γ point alone, Gaussian smearing of 0.02 eV and a dipole correction. Each gas is one molecule in a box, at the same cutoff. Structures were converged on r²SCAN+rVV10's own forces, to 0.03 eV/Å unless a doubt says otherwise, by our optimiser, in which a learned potential only chooses the next point. Each energy is then a single point with a search for lower electronic states, magnetic ones included. The values in HSE06-D3(BJ), rev-vdW-DF2, RPBE and ωB97M-V are such single points on r²SCAN+rVV10's structures, and not those methods' own minima or saddles. RPBE has no dispersion term, so can put a state that dispersion binds, as it does a large adsorbed molecule, far too high.", "search": "Each changed surface was searched with the potential PET-MAD-S 1.6, learned from r²SCAN without spin, with D3(BJ) added, in 144 to 528 relaxations from random starts, short hot dynamics, ligands placed anew and hops of anions. Only forms in which every ligand is whole and bonded to the reacting atom, and no other metal atom has moved by over 1.6 Å, were counted. Those counts include a deeper search, from new starts and with more moves of anions, for the surface with 2 C₂H₅ on its Ga atom and 2 F fewer and the surface without its Ga atom and 3 F. The vacancy was also searched without the limit on moves. More starts were then made from these states' forms and their relatives' (with other ligands, or more or fewer, on this slab or a like one), and most were first relaxed and ranked with a second learned potential. Such a start led DFT to the given form of [the surface without its Ga atom and 3 F, with its other metal atoms free to change sites]. This record's counts and times leave out that ranking, and the starts that weren't kept. Molecules' shapes and spins were searched with the learned potential OrbMol-v2. DFT relaxed the lowest one or few of each, and its own lowest is given. A lower form may exist.", "crystal": "The bulk crystal is GaF₃ in the space group R-3c, relaxed in r²SCAN+rVV10, with a 5×5×5 mesh of k-points."}, "known_errors": ["This sort missed our check against the temperatures at which chlorosilanes and TiCl₄ begin to etch fluoride powders, which tests only an order. Over 17 cases, the energy of an atom's whole removal from one flat face in r²SCAN+rVV10 put 28 of 38 like pairs (74%) in the measured order, where the mark was 75% and chance gives 50%. Those cases rest on seven slabs, and no other ligand or sort of surface was tested.", "A search with twice the effort and another seed led DFT to a form of one of the changed surfaces over 0.1 eV lower in 11 of 46 repeated cases (by up to 1.33 eV). Those repeats were made without any deeper search. On halides, slabs with 1.5 to 2.1 times the atoms changed 12 cases' energies by 0.076 eV on average (2.1% of their mean size), and by at most 0.22. VASP, on the same structures and where it found the same total moments, changed 26 cases' energies by 0.035 eV on average (1.3% of their mean size), and by at most 0.18. A finer k-mesh changed 24 cases' energies by 0.007 eV on average (0.2% of their mean size), and by at most 0.08.", "With two or more ligands on the atom, one search alone can miss a far lower form. ", "Molecules and crystals passed our check of the changes between like cases, against measured or tabulated enthalpies, which include the vibrations that these energies lack. r²SCAN+rVV10's mean errors, with their shares of the enthalpies' mean size, were 0.17 eV (5%) for 19 sublimations of halides, 0.10 eV (9%) for 13 gaseous dimers and adducts, 0.31 eV (33%) for 9 gas reactions that each exchange two to four F for Cl (half of it from InF₃ alone) and 0.33 eV (35%) for 4 reactions that form gaseous acetylacetonates. In the first two groups its values mostly lie above the enthalpies. On r²SCAN+rVV10's structures the four shares were 4, 8, 50 and 52% in HSE06-D3(BJ); 11, 10, 39 and 46% in rev-vdW-DF2; 43, 42, 41 and 53% in RPBE; 4, 5, 35 and 24% in ωB97M-V.", "Energies are electronic ones, extrapolated to no smearing, with no zero-point, thermal or entropy terms and no spin–orbit coupling. They hold for this slab and coverage, and the slab's size wasn't varied for this case.", "These are differences between minima. No barrier was calculated, nor any decomposition of the ligands, and each gas is the one written molecule, though some would condense or form larger ones."], "values": [{"quantity": "energy to take up the last ligand from its acid", "definition": "[the surface with 1 C₂H₅ on its Ga atom and 1 F fewer] + C₂H₆ → [the surface with 2 C₂H₅ on its Ga atom and 2 F fewer] + HF", "eV": {"r²SCAN+rVV10": 2.31, "HSE06-D3(BJ)": 1.94, "rev-vdW-DF2": 1.8, "RPBE": 1.25, "ωB97M-V": 2.15}, "agreement": "The 4 methods with dispersion agree on the sign, and span 0.51 eV, or 22% of r²SCAN+rVV10's value. RPBE, without dispersion, has the same sign as r²SCAN+rVV10."}, {"quantity": "energy for the atom to leave with its ligands", "definition": "[the surface with 2 C₂H₅ on its Ga atom and 2 F fewer] → [the surface without its Ga atom and 3 F] + GaF(C₂H₅)₂", "eV": {"r²SCAN+rVV10": 2.79, "HSE06-D3(BJ)": 2.46, "rev-vdW-DF2": 2.23, "RPBE": 0.94, "ωB97M-V": 2.66}, "agreement": "The 4 methods with dispersion agree on the sign, and span 0.56 eV, or 20% of r²SCAN+rVV10's value. RPBE, without dispersion, has the same sign as r²SCAN+rVV10."}, {"quantity": "energy for the atom to leave as its plain halide", "definition": "[the starting surface] → [the surface without its Ga atom and 3 F] + GaF₃", "eV": {"r²SCAN+rVV10": 4.76, "HSE06-D3(BJ)": 4.23, "rev-vdW-DF2": 3.73, "RPBE": 2.28, "ωB97M-V": 4.55}, "agreement": "The 4 methods with dispersion agree on the sign, and span 1.03 eV, or 22% of r²SCAN+rVV10's value. RPBE, without dispersion, has the same sign as r²SCAN+rVV10."}, {"quantity": "energy of the whole removal from this site", "definition": "[the starting surface] + 2 C₂H₆ → [the surface without its Ga atom and 3 F] + GaF(C₂H₅)₂ + 2 HF", "eV": {"r²SCAN+rVV10": 6.51, "HSE06-D3(BJ)": 5.78, "rev-vdW-DF2": 5.32, "RPBE": 3.98, "ωB97M-V": 6.17}, "agreement": "The 4 methods with dispersion agree on the sign, and span 1.19 eV, or 18% of r²SCAN+rVV10's value. RPBE, without dispersion, has the same sign as r²SCAN+rVV10."}, {"quantity": "energy of the vacancy's healing", "definition": "[the surface without its Ga atom and 3 F] → [the surface without its Ga atom and 3 F, with its other metal atoms free to change sites]", "eV": {"r²SCAN+rVV10": -1.06, "HSE06-D3(BJ)": -1.05, "rev-vdW-DF2": -1.06, "RPBE": -1.36, "ωB97M-V": -1.1}, "agreement": "The 4 methods with dispersion agree on the sign, and span 0.05 eV, or 5% of r²SCAN+rVV10's value. RPBE, without dispersion, has the same sign as r²SCAN+rVV10."}, {"quantity": "energy of the whole removal from the bulk crystal", "definition": "[one Ga atom's share of the bulk crystal] + 2 C₂H₆ → GaF(C₂H₅)₂ + 2 HF", "eV": {"r²SCAN+rVV10": 4.68, "HSE06-D3(BJ)": 4.08, "rev-vdW-DF2": 3.8, "RPBE": 2.83, "ωB97M-V": 4.38}, "agreement": "The 4 methods with dispersion agree on the sign, and span 0.88 eV, or 19% of r²SCAN+rVV10's value. RPBE, without dispersion, has the same sign as r²SCAN+rVV10."}, {"quantity": "dimerisation energy of the product", "definition": "2 GaF(C₂H₅)₂ → (GaF(C₂H₅)₂)₂", "eV": {"r²SCAN+rVV10": -1.83, "HSE06-D3(BJ)": -1.63, "rev-vdW-DF2": -1.52, "RPBE": -0.96, "ωB97M-V": -1.75}, "agreement": "The 4 methods with dispersion agree on the sign, and span 0.31 eV, or 17% of r²SCAN+rVV10's value. RPBE, without dispersion, has the same sign as r²SCAN+rVV10."}, {"quantity": "energy to take up the last ligand from another reagent", "definition": "[the surface with 1 C₂H₅ on its Ga atom and 1 F fewer] + Zn(C₂H₅)₂ → [the surface with 2 C₂H₅ on its Ga atom and 2 F fewer] + ZnF(C₂H₅)", "eV": {"r²SCAN+rVV10": 0.99, "HSE06-D3(BJ)": 0.73, "rev-vdW-DF2": 0.54, "RPBE": -0.03, "ωB97M-V": 0.89}, "agreement": "The 4 methods with dispersion agree on the sign, and span 0.45 eV, or 45% of r²SCAN+rVV10's value."}, {"quantity": "energy of the whole removal from this site by that reagent", "definition": "[the starting surface] + 2 Zn(C₂H₅)₂ → [the surface without its Ga atom and 3 F] + GaF(C₂H₅)₂ + 2 ZnF(C₂H₅)", "eV": {"r²SCAN+rVV10": 3.87, "HSE06-D3(BJ)": 3.35, "rev-vdW-DF2": 2.78, "RPBE": 1.41, "ωB97M-V": 3.65}, "agreement": "The 4 methods with dispersion agree on the sign, and span 1.09 eV, or 28% of r²SCAN+rVV10's value. RPBE, without dispersion, has the same sign as r²SCAN+rVV10."}], "notes": ["In the search for the surface with 1 C₂H₅ on its Ga atom and 1 F fewer, the learned potential met a form 0.86 eV below its own lowest, in which a ligand broke up or bonded to another atom than a metal's, and which DFT didn't calculate. That form was passed over, so the state may be metastable.", "In the search for the surface with 2 C₂H₅ on its Ga atom and 2 F fewer, the learned potential met a form 2.34 eV below its own lowest, in which a ligand broke up or bonded to another atom than a metal's, and which DFT didn't calculate (DFT met a form 0.44 eV lower in which a ligand was no longer bonded to the reacting atom). That form was passed over, so the state may be metastable.", "With 2 C₂H₅, the Ga atom has moved 3.0 Å from its site, and is already partly removed.", "The energies of leaving and removal are to the vacancy at the atom's own site. Adding the energy of healing gives them once its neighbours have moved."], "states": {"about": "All of these are r²SCAN+rVV10's, unless a key names another method. An atom's number is its place in the cell, and a bonded neighbour is any atom within about 1.3 times the sum of the covalent radii. A slab's gap and edges are those of the whole thin slab at its k-points, surface states and underside included, so they aren't the material's own. Where a molecule has no bound empty level, its LUMO is a state of its box. The dipole is the whole cell's, and is positive where its positive end is on top. Numbers differ from state to state. Positions are those of the reacting atom, its ligands and their bonded neighbours, or of the atoms around a vacancy, with the vacuum along +z.", "each": [{"state": "the starting surface", "formula": "Ga₄₈F₁₄₄", "bonded_neighbours_Å": {"Ga44": "F173 1.83, F96 1.84, F172 1.84, F171 1.85, F175 1.85"}, "bonds_that_tie_it_to_the_surface_Å": {"Ga44": [1.83, 1.84, 1.84, 1.85, 1.85]}, "bader_charges_e": {"Ga44": 2.23}, "gap_eV": {"r²SCAN+rVV10": 4.49, "HSE06-D3(BJ)": 6.03}, "band_edges_from_the_vacuum_eV": {"r²SCAN+rVV10": {"highest_filled": -10.25, "lowest_empty": -5.76}, "HSE06-D3(BJ)": {"highest_filled": -11.43, "lowest_empty": -5.4}}, "dipole_e_Å": 0.0, "positions_Å": "Ga44 1.17 7.77 14.68; F96 -0.48 7.32 15.37; F171 2.97 8.10 14.45; F172 1.01 9.45 15.44; F173 0.60 8.18 12.99; F175 1.55 5.98 14.48"}, {"state": "the surface with 1 C₂H₅ on its Ga atom and 1 F fewer", "formula": "Ga₄₈C₂H₅F₁₄₃", "other_starts_relaxed_by_dft_lie_higher_by_eV": [0.17, 0.18, 0.25], "bonded_neighbours_Å": {"Ga44": "F172 1.93, F171 1.95, F96 1.96, F173 2.02, F175 2.09, C192 1.97"}, "bonds_that_tie_it_to_the_surface_Å": {"Ga44": [1.93, 1.95, 1.96, 2.02, 2.09]}, "ligands'_bonds_to_metal_atoms_Å": ["C₂H₅: C192–Ga44 1.97"], "rise_from_its_starting_place_Å": 0.44, "bader_charges_e": {"Ga44": 1.92, "C192": -0.33, "sum over the ligands": -0.27}, "gap_eV": {"r²SCAN+rVV10": 2.84, "HSE06-D3(BJ)": 3.83}, "dipole_e_Å": 0.66}, {"state": "the surface with 2 C₂H₅ on its Ga atom and 2 F fewer", "formula": "Ga₄₈C₄H₁₀F₁₄₂", "other_starts_relaxed_by_dft_lie_higher_by_eV": [0.3, 0.39, 0.4], "bonded_neighbours_Å": {"Ga44": "C191 1.93, C198 1.97, F172 1.96, F100 2.04"}, "bonds_that_tie_it_to_the_surface_Å": {"Ga44": [1.96, 2.04]}, "ligands'_bonds_to_metal_atoms_Å": ["C₂H₅: C191–Ga44 1.93", "C₂H₅: C198–Ga44 1.97"], "rise_from_its_starting_place_Å": 2.42, "bader_charges_e": {"Ga44": 1.52, "C191": -0.36, "C198": -0.34, "sum over the ligands": -0.62}, "gap_eV": {"r²SCAN+rVV10": 2.34, "HSE06-D3(BJ)": 3.27}, "band_edges_from_the_vacuum_eV": {"r²SCAN+rVV10": {"highest_filled": -7.06, "lowest_empty": -4.72}, "HSE06-D3(BJ)": {"highest_filled": -7.62, "lowest_empty": -4.35}}, "dipole_e_Å": 1.27, "positions_Å": "Ga44 -0.10 9.04 17.10; F100 -1.30 7.69 16.16; F172 0.87 9.51 15.47; C191 1.09 7.91 18.11; C192 0.36 6.90 18.99; H193 1.74 8.55 18.70; H194 1.73 7.41 17.38; H195 -0.26 7.38 19.75; H196 1.07 6.25 19.51; H197 -0.30 6.25 18.39; C198 -1.44 10.47 17.34; C199 -1.36 11.19 18.69; H200 -2.44 10.06 17.18; H201 -1.20 11.24 16.59; H202 -0.39 11.64 18.84; H203 -1.54 10.48 19.51; H204 -2.12 11.97 18.77"}, {"state": "C₂H₆", "formula": "C₂H₆", "bonded_neighbours_Å": {"H1": "C2 1.09"}, "bader_charges_e": {"H1": -0.02, "C2": 0.06}}, {"state": "HF", "formula": "HF", "bonded_neighbours_Å": {"H1": "F2 0.92"}, "bader_charges_e": {"H1": 0.72, "F2": -0.72}}, {"state": "the surface without its Ga atom and 3 F", "formula": "Ga₄₇F₁₄₁", "other_starts_relaxed_by_dft_lie_higher_by_eV": [0.08, 0.1, 0.12, 0.19], "bonded_neighbours_Å": {"F170": "Ga40 1.77", "F172": "Ga44 1.72", "F95": "Ga15 1.73", "Ga47": "F180 1.72, F158 1.84, F173 1.89, F166 1.92, F76 1.93", "Ga44": "F172 1.72, F168 1.85, F169 1.89, F98 1.91, F171 1.92", "Ga45": "F179 1.72, F140 1.83, F127 1.86, F148 1.94, F167 1.97", "Ga31": "F174 1.86, F138 1.87, F141 1.90, F139 1.91, F137 1.92, F140 1.94"}, "gap_eV": {"r²SCAN+rVV10": 4.33, "HSE06-D3(BJ)": 5.87}, "dipole_e_Å": 0.64, "positions_Å": "Ga31 8.52 7.81 14.83; Ga44 1.09 4.17 14.93; Ga45 5.00 7.67 15.12; Ga47 1.45 11.27 14.92; F95 12.64 7.85 16.36; F170 0.66 8.26 12.97; F172 1.39 5.84 15.25"}, {"state": "GaF(C₂H₅)₂", "formula": "GaC₄H₁₀F", "bonded_neighbours_Å": {"Ga1": "F2 1.77, C10 1.95, C3 1.95"}, "bader_charges_e": {"Ga1": 1.46, "F2": -0.76, "C3": -0.36, "C10": -0.36}, "homo_lumo_gap_eV": {"r²SCAN+rVV10": 5.2, "HSE06-D3(BJ)": 5.95}, "positions_Å": "Ga1 8.04 7.94 8.65; F2 8.19 6.19 8.41; C3 8.11 8.40 10.55; C4 7.95 9.88 10.89; H5 7.34 7.79 11.04; H6 9.06 8.00 10.92; H7 6.99 10.27 10.55; H8 8.73 10.49 10.43; H9 8.01 10.05 11.97; C10 7.85 8.87 6.95; C11 7.80 10.40 7.02; H12 6.94 8.47 6.49; H13 8.67 8.53 6.32; H14 8.71 10.81 7.46; H15 6.96 10.75 7.63; H16 7.68 10.84 6.03"}, {"state": "GaF₃", "formula": "GaF₃", "bonded_neighbours_Å": {"Ga1": "F4 1.72, F2 1.72, F3 1.72"}, "bader_charges_e": {"Ga1": 2.07, "F4": -0.69}}, {"state": "the surface without its Ga atom and 3 F, with its other metal atoms free to change sites", "formula": "Ga₄₇F₁₄₁", "other_starts_relaxed_by_dft_lie_higher_by_eV": [0.74, 0.94, 0.95, 1.15, 1.26], "bonded_neighbours_Å": {"F172": "Ga45 1.95, Ga44 1.96", "Ga45": "F95 1.85, F170 1.86, F169 1.90, F172 1.95, F97 1.98, F96 1.99", "F169": "Ga45 1.90, Ga47 1.97", "F170": "Ga45 1.86, Ga40 1.89", "F95": "Ga45 1.85, Ga15 1.92", "Ga15": "F174 1.71, F179 1.89, F99 1.90, F177 1.91, F95 1.92", "Ga31": "F139 1.72, F138 1.84, F137 1.90, F166 1.91, F127 2.01", "Ga16": "F102 1.85, F101 1.87, F100 1.89, F177 1.90, F99 1.91, F98 1.93"}, "gap_eV": {"r²SCAN+rVV10": 4.44, "HSE06-D3(BJ)": 5.98}, "dipole_e_Å": 0.3}, {"state": "(GaF(C₂H₅)₂)₂", "formula": "Ga₂C₈H₂₀F₂", "bonded_neighbours_Å": {"Ga1": "C10 1.95, C3 1.95, F18 1.96, F2 1.96", "Ga17": "C26 1.95, C19 1.95, F2 1.96, F18 1.96"}, "bader_charges_e": {"Ga1": 1.52, "Ga17": 1.51, "F18": -0.78, "C26": -0.35}}, {"state": "Zn(C₂H₅)₂", "formula": "ZnC₄H₁₀", "bonded_neighbours_Å": {"Zn1": "C2 1.93, C9 1.93"}, "bader_charges_e": {"Zn1": 0.78, "C9": -0.31}}, {"state": "ZnF(C₂H₅)", "formula": "ZnC₂H₅F", "bonded_neighbours_Å": {"Zn1": "F2 1.74, C3 1.90"}, "bader_charges_e": {"Zn1": 0.99, "F2": -0.72, "C3": -0.27}}]}, "run_times": ["r²SCAN+rVV10 relaxation in our DFT code, with the learned potential PET-MAD choosing the steps, 21 runs (188 to 204 atoms): 59 to 1,023 s each on 16 vCPUs (AMD EPYC, AMD EPYC 9755, Intel Xeon).", "r²SCAN+rVV10 single point in our DFT code, with a search for lower electronic states, 21 runs (188 to 204 atoms): 98 to 547 s each on 16 vCPUs (AMD EPYC, AMD EPYC 9755, Intel Xeon).", "search for low forms with the learned potential PET-MAD and D3(BJ), 7 runs (188 to 204 atoms): 1,847 to 8,465 s each on 16 vCPUs (AMD EPYC, Intel Xeon).", "search for low forms with the learned potential PET-MAD and D3(BJ) (192 atoms): 2,441 s on 32 vCPUs (Intel Xeon).", "rev-vdW-DF2 single point in our DFT code, with a search for lower electronic states, 5 runs (188 to 204 atoms): 71 to 225 s each on 16 vCPUs (AMD EPYC, AMD EPYC 9755, Intel Xeon, Intel Xeon 6975P-C).", "RPBE single point in our DFT code, with a search for lower electronic states, 5 runs (188 to 204 atoms): 50 to 204 s each on 16 vCPUs (AMD EPYC, AMD EPYC 9755, Intel Xeon 6975P-C).", "HSE06-D3(BJ) single point in our DFT code, with a search for lower electronic states, 2 runs (188 to 192 atoms): 20 to 21 s each on one H200.", "ωB97M-V single point in our DFT code, with a search for lower electronic states (192 atoms): 58 s on one H200.", "HSE06-D3(BJ) single point in our DFT code, with a search for lower electronic states (198 atoms): 2,144 s on 16 vCPUs (Intel Xeon).", "a run of our DFT code that needed more memory (198 atoms): 1,663 s on 16 vCPUs (AMD EPYC 9755).", "ωB97M-V single point in our DFT code, with a search for lower electronic states, 4 runs (188 to 204 atoms): 59 to 69 s each on one H100.", "HSE06-D3(BJ) single point in our DFT code, with a search for lower electronic states, 2 runs (188 to 204 atoms): 21 to 27 s each on one H100.", "search for a molecule's low forms with the learned potential OrbMol-v2, 7 runs (2 to 31 atoms): 11 to 186 s each on 8 vCPUs (AMD EPYC, Intel Xeon).", "r²SCAN+rVV10 relaxation of a molecule in our DFT code, with the learned potential OrbMol-v2 choosing the steps, 7 runs (2 to 32 atoms): 12 to 72 s each on 16 vCPUs (AMD EPYC).", "r²SCAN+rVV10 single point of a molecule in our DFT code, with a search for lower electronic states, 6 runs (2 to 16 atoms): 29 to 119 s each on 8 vCPUs (AMD EPYC, Intel Xeon).", "rev-vdW-DF2 single point of a molecule in our DFT code, with a search for lower electronic states, 6 runs (2 to 16 atoms): 18 to 37 s each on 8 vCPUs (AMD EPYC).", "RPBE single point of a molecule in our DFT code, with a search for lower electronic states, 6 runs (2 to 16 atoms): 9 to 20 s each on 8 vCPUs (AMD EPYC).", "HSE06-D3(BJ) single point of a molecule in our DFT code, with a search for lower electronic states, 3 runs (2 to 8 atoms): 19 to 24 s each on 8 vCPUs (AMD EPYC).", "ωB97M-V single point of a molecule in our DFT code, with a search for lower electronic states, 3 runs (2 to 8 atoms): 61 to 66 s each on 8 vCPUs (AMD EPYC).", "HSE06-D3(BJ) single point of a molecule in our DFT code, with a search for lower electronic states, 2 runs (16 to 32 atoms): 91 to 106 s each on 16 vCPUs (AMD EPYC, Intel Xeon).", "ωB97M-V single point of a molecule in our DFT code, with a search for lower electronic states, 2 runs (16 to 32 atoms): 146 to 331 s each on 16 vCPUs (Intel Xeon, Intel Xeon 6975P-C).", "r²SCAN+rVV10 single point of a molecule in our DFT code, with a search for lower electronic states (32 atoms): 146 s on 16 vCPUs (Intel Xeon).", "rev-vdW-DF2 single point of a molecule in our DFT code, with a search for lower electronic states (32 atoms): 36 s on 16 vCPUs (AMD EPYC).", "RPBE single point of a molecule in our DFT code, with a search for lower electronic states (32 atoms): 68 s on 16 vCPUs (Intel Xeon).", "HSE06-D3(BJ) single point of a molecule in our DFT code, with a search for lower electronic states, 2 runs (9 to 15 atoms): 10 to 13 s each on one H200.", "ωB97M-V single point of a molecule in our DFT code, with a search for lower electronic states, 2 runs (9 to 15 atoms): 15 to 20 s each on one H200.", "r²SCAN+rVV10 single point of the bulk crystal in our DFT code, with a search for lower electronic states (8 atoms): 5 s on 16 vCPUs (AMD EPYC).", "rev-vdW-DF2 single point of the bulk crystal in our DFT code, with a search for lower electronic states (8 atoms): 5 s on 16 vCPUs (AMD EPYC).", "RPBE single point of the bulk crystal in our DFT code, with a search for lower electronic states (8 atoms): 4 s on 16 vCPUs (AMD EPYC).", "HSE06-D3(BJ) single point of the bulk crystal in our DFT code, with a search for lower electronic states (8 atoms): 56 s on 16 vCPUs (AMD EPYC).", "ωB97M-V single point of the bulk crystal in our DFT code, with a search for lower electronic states (8 atoms): 18 s on one H200."]}